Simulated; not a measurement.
{"formula": "AgCl", "space_group": "Fm-3m", "property": "the elastic constants, and the bulk, shear and Young's moduli", "method": {"name": "small strains, starting from the crystal as relaxed in PBEsol", "program": "our DFT code", "run_in": "PBEsol", "as_run": ["Our DFT code strained the relaxed crystal, in PBEsol."], "in_general": "The cell is strained slightly along each independent direction, its atoms are relaxed, and the elastic constants are read from the stresses, in the ground state's own method and magnetic order. The moduli are Hill's means for a dense polycrystal at 0 K. They say how a perfect crystal gives at first, and nothing of when it yields or breaks. Our DFT code, VASP or ABINIT gives the forces and stresses, and our own scripts fit the constants to them. Outside our DFT code they also relax the atoms, and they correct VASP's stress for its cutoff."}, "notes": ["Our DFT code strained the relaxed crystal, in PBEsol."], "caution": "Some of these results are doubtful; see the notes after them.", "structure": {"cell": {"a": 5.448}, "sites": [["Ag", "4a", 0, 0, 0], ["Cl", "4b", 0.5, 0.5, 0.5]], "relaxed_in": "PBEsol", "starting_structure": "a measured one from the Crystallography Open Database"}, "values": {"bulk_modulus_in_GPa": 57, "shear_modulus_in_GPa": 8, "Young's_modulus_in_GPa": 22}, "notes_on_the_results": {"notes": ["Elastic constants in GPa (atoms relaxed under strains of about 1%): C₁₁ = 77.2, C₁₂ = 46.3, C₄₄ = 4.7.", "A polycrystal, by Hill's mean: bulk modulus 56.6 GPa, shear modulus 7.7 GPa, Young's modulus 22.2 GPa, Poisson's ratio 0.43. The crystal is so anisotropic that the mean is only a rough guide, since Reuss's and Voigt's bounds put the shear modulus between 6.5 and 9.0 GPa."]}, "run_times": {"this_calculation": ["Our DFT code, PBEsol relaxation in a fixed cell for the elastic constants, 2 runs (2 atoms, 11×11×11 k-mesh, 1 step): 2 s each on 4 vCPUs (Intel Xeon)."]}}